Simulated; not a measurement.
{"material": "amorphous Al₃O₃N", "defect": "Ti in place of Al", "method": "These results are calculated by density functional theory, in the hybrid HSE06 unless a key names another functional. The film is modelled by 6 periodic cells, with no surface, which were chosen from 12 for a low energy and a wide gap. First the learned potential PET-MAD-S 1.6 quenched them from the melt at about 60 K/ps, with springs to keep hot anions from pairing. r²SCAN then aged each by keeping whichever of over 100 local disturbances lowered it, and r²SCAN+rVV10 relaxed it to zero stress. Plain r²SCAN then relaxed its atoms once more. Each site is a random Al atom of a cell. The film only relaxes about the defect, and isn't melted or annealed with it, so an impurity that was there during growth may be bonded otherwise. Our plane-wave PAW DFT code relaxed each charge at fixed volume and spin, first in r²SCAN (500 eV) from distorted starts and from the neighbouring charges' structures, and then in HSE06 (450 eV) from the best of those, at the k-point (¼, ¼, ¼), with Γ too for the band edges. Spin–orbit coupling and zero-point motion are left out. Charged cells have Kumagai and Oba's correction, and vertical levels that of Gake et al., both in our own code, with the film's dielectric constants from perturbation theory in r²SCAN, at Γ in one to three of its cells.", "known_error": "In our tests, mostly on vacancies, H and main-group guests in oxides and nitrides, a site's thermodynamic level in HSE06 moved by 0.05 eV in VASP at the same structures (root mean square), by 0.2 in a cell four times as large, and by 0.2 with 60% more starts, which moved a mean of six sites by 0.1. Most hardly moved, and a few by 1 eV or more. Those starts moved HSE06's vertical levels by 0.4 eV, and formation energies in both HSE06 and r²SCAN by 0.2, apart from two sites in Si₃N₄. Where we compared them, HSE06's gaps of such cells lay from about 1.5 eV under measured ones (SiO₂ and AlN) to about 1 over (Nb₂O₅), so whether a level near an edge is in a real film's gap isn't settled.", "check_against_measurements": "We found no measured level of an identified defect in an amorphous nitride. In HSE06, eleven vertical levels in amorphous oxides were 0.9 eV from measured absorption, photoemission and detrapping energies (root mean square), which misses our bar of 0.6, though an absorption also has the attraction that these leave out. The error in a change was 1.2 eV, against 2.1 for predicting none. HSE06's thermodynamic levels in two silicate glasses failed against redox potentials in melts: under 80% of pairs were in order, and changes were worse than predicting none. A melt compensates each charge and these cells don't, and the errors follow the defect's charge, by about 1 eV for each unit.", "definitions": "A level is the Fermi level at which two relaxed charges are equal in energy, whatever barrier lies between them. A vertical level keeps the atoms of its first charge, and has no attraction between electron and hole. Each method's edges are its own highest filled and lowest empty levels of the same cell with nothing added. They can be tail states, and they and the film's own traps can lie on the miscoordinated atoms that a fast quench leaves. U is the level at which a charge gains an electron less that at which it loses one. It is given only at sites where every carrier is on or beside the defect, and the spin on the Ti changes in both steps with no bond between anions made or broken, so its mean needn't be the difference of the mean levels. A carrier counts as spread if under about half of it lies in a sphere of 15 atoms' volume. So small a cell can't hold a shallow, hydrogen-like state. A state with no unpaired electron is spin-restricted. Each method has its own state of each charge, which is the lowest that it found, except that one with a spread carrier has to be 0.7 eV lower to count, and one with a carrier trapped elsewhere 0.5 eV. Charges that weren't tried can be lower, as the film itself can trap further carriers. A bond is any contact within 0.45 Å of the covalent radii's sum that no third atom bridges at over 80°. Formation energies have the Fermi level at the method's own valence edge, and exchange atoms with ω-Ti and fcc Al. They leave out what the glass itself gained, where undoing the defect shows a gain. If the Ti held all the change, its formal valence would be the charge plus 3. An atom's spin or share is that in its Voronoi cell.", "charges_tried": ["+1", "0", "−1"], "site": "4 of 6", "place_angstrom": [3.02, 9.29, 7.43], "bonds_of_the_Al_that_was_there_in_r2scan": "O at 1.83, O at 1.86, O at 1.91, O at 1.92, O at 1.98, O at 2.06 Å", "the_host_cells_atoms_by_number_of_bonds_in_r2scan": {"Al": {"4": 29, "5": 16, "6": 3}, "N": {"4": 16}, "O": {"2": 1, "3": 42, "4": 5}}, "structure_before_relaxing_made_from_the_r2scan_host": {"lattice_angstrom": [[10.867, 0.032, 0.323], [0.03, 10.801, -0.168], [0.323, -0.176, 10.201]], "positions_angstrom": {"Al1": [8.42, 8.91, 3.01], "Al2": [0.63, 2.0, 0.18], "Al3": [10.52, 3.15, 3.04], "Al4": [3.74, 2.81, 6.39], "Al5": [0.48, 2.15, 5.44], "Al6": [8.41, 2.18, 0.56], "Al7": [0.79, 8.42, 1.9], "Al8": [9.64, 0.37, 3.91], "Al9": [4.62, 0.62, 4.37], "Al10": [5.89, 6.24, 8.7], "Al11": [7.12, 0.66, 9.19], "Al12": [9.98, 8.2, 4.77], "Al13": [3.56, 6.54, 3.0], "Al14": [8.2, 8.59, 8.22], "Al15": [5.69, 3.24, 8.76], "Al16": [5.46, 9.63, 2.67], "Al17": [10.38, 7.27, 10.14], "Al18": [1.35, 10.23, -0.14], "Al19": [2.68, 3.59, 2.05], "Al20": [4.5, 5.79, 6.05], "Al21": [10.77, 0.24, 8.13], "Al22": [1.92, 7.55, 5.52], "Al23": [1.2, 6.35, 7.61], "Al24": [5.73, 9.75, 7.4], "Al25": [9.29, 10.25, 0.43], "Al26": [5.04, 4.09, 3.75], "Al27": [6.62, 2.37, 5.86], "Al28": [2.7, 4.02, 9.02], "Al29": [7.94, 3.29, 3.18], "Al30": [1.66, 10.26, 5.07], "Al31": [8.18, 10.51, 6.19], "Al32": [10.55, 4.17, 10.3], "Al33": [7.48, 7.21, 5.86], "Al34": [1.64, 0.78, 2.92], "Al35": [6.42, 7.04, 2.78], "Al36": [2.02, 4.36, 4.89], "Al37": [6.06, 8.9, 0.35], "Al38": [4.64, 8.32, 5.11], "Al39": [8.88, 5.59, 8.17], "Al40": [1.63, 6.01, 0.58], "Al41": [3.98, 1.18, 9.07], "Al42": [7.18, 4.75, 0.64], "Al43": [5.55, 2.03, 1.54], "Al44": [8.78, 2.62, 7.37], "Al45": [3.51, 8.38, 0.39], "Al46": [9.34, 6.14, 2.41], "Al47": [10.34, 5.14, 5.7], "N48": [0.23, 3.69, 4.44], "N49": [5.63, 1.62, 9.89], "N50": [10.05, 7.76, 2.96], "N51": [3.91, 2.9, 8.22], "N52": [7.1, 3.12, 1.54], "N53": [10.97, 0.22, 9.98], "N54": [10.61, 5.93, 0.98], "N55": [6.92, 8.76, 1.93], "N56": [2.43, 7.35, 1.59], "N57": [1.17, 5.76, 5.88], "N58": [7.54, 6.77, 7.94], "N59": [4.01, 4.24, 5.27], "N60": [8.91, 9.77, 4.66], "N61": [9.94, 2.92, 1.15], "N62": [0.44, 0.64, 4.34], "N63": [1.34, 2.36, 2.03], "O64": [7.81, 0.49, 0.48], "O65": [2.09, 2.67, 5.9], "O66": [2.11, 5.72, 8.95], "O67": [8.9, 4.61, 9.66], "O68": [4.2, 10.71, 7.72], "O69": [7.63, 6.11, 1.67], "O70": [6.78, 3.27, 7.34], "O71": [4.57, 9.62, 1.08], "O72": [3.02, 9.17, 5.45], "O73": [9.3, 10.03, 7.61], "O74": [10.4, 6.51, 8.54], "O75": [9.11, 2.01, 3.49], "O76": [2.49, 4.97, 3.18], "O77": [5.52, 0.72, 2.81], "O78": [7.65, 7.43, 4.01], "O79": [5.82, 6.76, 5.47], "O80": [5.45, 9.88, 4.54], "O81": [2.95, 9.04, 9.32], "O82": [6.18, 4.7, 9.68], "O83": [9.08, 8.48, 9.84], "O84": [1.08, 3.29, 9.18], "O85": [6.74, 9.51, 9.01], "O86": [9.31, 4.34, 6.97], "O87": [0.32, 8.61, 0.16], "O88": [7.3, 8.9, 6.58], "O89": [1.45, 10.5, 6.86], "O90": [1.86, 7.89, 7.26], "O91": [5.19, 5.62, 2.85], "O92": [9.16, 4.6, 3.26], "O93": [9.42, 10.27, 2.18], "O94": [5.35, 7.35, 9.99], "O95": [3.42, 6.83, 4.88], "O96": [2.98, 11.21, 3.88], "O97": [8.21, 1.59, 5.94], "O98": [1.47, 10.12, 1.73], "O99": [6.74, 0.4, 7.42], "O100": [2.67, 4.52, 0.56], "O101": [4.75, 7.98, 3.2], "O102": [4.67, 8.42, 7.0], "O103": [4.6, 5.6, 7.75], "O104": [4.98, 1.72, 5.66], "O105": [6.62, 3.4, 4.35], "O106": [4.33, 3.03, 2.46], "O107": [2.53, 0.9, 10.01], "O108": [0.8, 8.6, 4.63], "O109": [8.37, 2.02, 8.99], "O110": [9.38, 6.77, 5.74], "O111": [10.42, 1.8, 7.26], "Ti112": [3.02, 9.29, 7.43]}}, "gap_in_hse06_ev": 4.61, "gap_in_r2scan_ev": 3.72, "levels": [{"charges": "+1/0", "above_valence_edge_in_hse06_ev": 2.95, "below_conduction_edge_in_hse06_ev": 1.65, "above_valence_edge_in_r2scan_ev": 2.6}, {"charges": "0/−1", "above_valence_edge_in_hse06_ev": 4.85, "below_conduction_edge_in_hse06_ev": -0.25, "above_valence_edge_in_r2scan_ev": 4.5, "notes_on_hse06": ["Here it lies above the conduction edge, so charge −1 is at best metastable.", "Here a carrier lies mainly on the film's atoms beyond the defect's first neighbours at charge −1, in a trap that the film has anyway or that the defect made."]}], "vertical_levels": [{"from_charge": "+1", "to_charge": "0", "above_valence_edge_in_hse06_ev": 4.08, "below_conduction_edge_in_hse06_ev": 0.52}, {"from_charge": "0", "to_charge": "+1", "above_valence_edge_in_hse06_ev": 1.84, "below_conduction_edge_in_hse06_ev": 2.77}], "states_in_hse06": [{"charge": "+1", "unpaired_electrons": 0, "lowest_of_the_charges_tried_at_fermi_levels": "below 2.95 eV", "formation_energy_in_r2scan_ev": -1.93, "correction_included_in_hse06_ev": 0.33, "bonds_of_the_added_Ti": "O at 1.90, O at 1.91, O at 1.92, O at 1.95, O at 2.00, O at 2.03 Å", "unpaired_electrons_tried_in_either_method": [0], "starts": {"HSE06": 1, "r²SCAN": 6}, "largest_force_ev_per_angstrom": 0.024}, {"charge": "0", "unpaired_electrons": 1, "carriers": "on or beside the defect", "lowest_of_the_charges_tried_at_fermi_levels": "above 2.95 eV", "formation_energy_in_r2scan_ev": 0.67, "bonds_of_the_added_Ti": "O at 1.93, O at 2.00, O at 2.02, O at 2.03, O at 2.07, O at 2.13 Å", "atoms_with_most_spin": [{"atom": "Ti112", "spin": 0.87}], "unpaired_electrons_tried_in_either_method": [1], "starts": {"HSE06": 1, "r²SCAN": 9}, "largest_force_ev_per_angstrom": 0.029, "relaxed_positions_of_atoms_that_moved_over_0.15_angstrom": {"O90": [1.7, 7.88, 7.24]}}, {"charge": "−1", "unpaired_electrons": 2, "carriers": "some trapped elsewhere in the film", "formation_energy_in_r2scan_ev": 5.17, "correction_included_in_hse06_ev": 0.09, "bonds_of_the_added_Ti": "O at 1.93, O at 2.02, O at 2.02, O at 2.04, O at 2.07, O at 2.13 Å", "atoms_with_most_spin": [{"atom": "Ti112", "spin": 0.87}, {"atom": "Al23", "spin": 0.25, "from_the_added_atom_angstrom": 3.6, "bonds": "O at 1.76, O at 1.79, O at 1.83, N at 1.89 Å"}, {"atom": "Al28", "spin": 0.24, "from_the_added_atom_angstrom": 5.3, "bonds": "O at 1.83, O at 1.86, N at 1.88, O at 1.89 Å"}], "other_minima": [{"uncorrected_energy_over_this_in_hse06_ev": 0.28, "unpaired_electrons": 2, "carriers": "some away from the defect"}, {"uncorrected_energy_over_this_in_hse06_ev": 0.32, "unpaired_electrons": 2}, {"uncorrected_energy_over_this_in_hse06_ev": 0.51, "unpaired_electrons": 0, "carriers": "on or beside the defect"}, {"uncorrected_energy_over_this_in_hse06_ev": 0.72, "unpaired_electrons": 0, "carriers": "on or beside the defect"}], "unpaired_electrons_tried_in_either_method": [0, 2], "starts": {"HSE06": 5, "r²SCAN": 12}, "largest_force_ev_per_angstrom": 0.029, "relaxed_positions_of_atoms_that_moved_over_0.15_angstrom": {"Al23": [1.3, 6.1, 7.53], "Al28": [2.71, 4.18, 8.87], "N57": [1.07, 5.81, 5.68], "O66": [2.13, 5.93, 9.11], "O90": [1.78, 7.77, 7.22]}}]}